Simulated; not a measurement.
{"formula": "Cs2Sr2(CO3)3", "space_group": "I2_13", "property": "Pockels effect", "method": {"name": "r²SCAN perturbation theory for χ⁽²⁾, the Raman tensors, the Born charges and the vibrations at Γ, in a clamped cell at 0 K and at low optical frequency", "program": "The DFT code, with our own scripts for combining those by Veithen, Gonze and Ghosez's formula", "known_error": "The error of these figures isn't known, since our tests against measurement counted no such run."}, "notes": ["A direction in square brackets is a lattice vector's.", "The remaining notes are on the crystal's structure and ground state.", "The gap in r²SCAN is typically 20 to 30% too narrow, by our tests."], "values": {"largest_r_pm_per_V": null, "largest_n3r_pm_per_V": null, "largest_n3r_over_the_permittivity_along_the_field_pm_per_V": null}, "structure": {"cell": {"a": 10.058}, "sites": [["Cs", "8a", 0.305, 0.305, 0.305], ["Sr", "8a", 0.0468, 0.0468, 0.0468], ["C", "12b", 0.3448, 0, 0.25], ["O", "12b", 0.4732, 0, 0.25], ["O", "24c", -0.0037, 0.3612, 0.2818]], "relaxed_in": "r²SCAN", "starting_structure": "a calculated one from the Materials Project"}, "ground_state": {"method": "r²SCAN", "program": "dft", "energy_above_hull_meV_per_atom": 2, "magnetic_order": "none"}, "notes_on_the_results": {"notes": ["This run failed a check, so its figures are only in these notes, as calculated, and aren't given as values. The clamped permittivity, which follows the same vibrations, rests on a polar vibration so soft, at 32 cm⁻¹, that a small error in the forces would change it by more than a fifth. That vibration's kinetic energy is 45% O and 43% Cs. The polar vibrations' springs are so weak, above all that of the one at 32 cm⁻¹, that an error of 0.06 eV/Å² in the force constants could change the result by more than a quarter.", "The electrons' response keeps r²SCAN's own gap, which is about 5.3 eV on its k-mesh, though a mesh can miss the band edges. The cell is clamped, as above its acoustic resonances, so the part that a piezoelectric strain adds is left out.", "r in pm/V, with its electrons' and its ions' parts in brackets, and x, y and z along a, b and c: r₄₁ = −0.45 (−0.01, −0.43), and symmetry gives the rest.", "The largest coefficient for any polarisation of the light and direction of the field is 0.52 pm/V, for light polarised along [111] and a field along [111]. The clamped permittivity along that field is 12.7.", "Of that coefficient, taken as positive, the electrons give +0.02 pm/V and the ions +0.50. The ions' largest parts come from the vibrations at 32 cm⁻¹ (+0.77 pm/V, with its kinetic energy 45% on O and 43% on Cs), 114 cm⁻¹ (−0.43 pm/V, with 56% on O and 34% on Sr) and 80 cm⁻¹ (+0.39 pm/V, with 57% on Cs, 22% on O and 16% on Sr). With the force constants stiffer by an assumed error of 0.06 eV/Å², the largest r would be about 0.25 pm/V. With them as much softer, it could change far more.", "The electrons' refractive index n at low frequency is 1.624. A field E changes the refractive index n by −n³rE/2.", "The product n³r reaches 2.22 pm/V, for about the same light and field as r.", "The ratio of n³r to the clamped permittivity along the field reaches 0.17 pm/V, for about the same light and field as r."]}, "run_times": {"this_property": ["r²SCAN DFPT Raman tensors and χ⁽²⁾ with their ground state (32 atoms, 2×2×2 k-mesh, further k-points of its own for the field's response): 50 s on 16 vCPUs (AMD EPYC).", "r²SCAN DFPT Γ-point phonons, permittivity and Born charges with their ground state (32 atoms, 3×3×3 k-mesh, further k-points of its own for the field's response): 84 s on 16 vCPUs (AMD EPYC).", "Together these used 36 vCPU-minutes."]}}